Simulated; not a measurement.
{"formula": "Ta2AlC", "space_group": "P6_3/mmc", "property": "the elastic constants, and the bulk, shear and Young's moduli", "method": {"name": "small strains, starting from the crystal as relaxed in SCAN", "program": "VASP 6.6.1", "run_in": "SCAN", "as_run": ["VASP strained the relaxed crystal, in SCAN."], "in_general": "The cell is strained slightly along each independent direction, its atoms are relaxed, and the elastic constants are read from the stresses, in the ground state's own method and magnetic order. The moduli are Hill's means for a dense polycrystal at 0 K. They say how a perfect crystal gives at first, and nothing of when it yields or breaks. Our DFT code, VASP or ABINIT gives the forces and stresses, and our own scripts fit the constants to them. Outside our DFT code they also relax the atoms, and they correct VASP's stress for its cutoff."}, "notes": ["VASP strained the relaxed crystal, in SCAN."], "values": {"bulk_modulus_in_GPa": 210, "shear_modulus_in_GPa": 128, "Young's_modulus_in_GPa": 319}, "structure": {"cell": {"a": 3.062, "c": 13.857}, "sites": [["Ta", "4f", "1/3", "2/3", 0.5902], ["Al", "2c", "1/3", "2/3", 0.25], ["C", "2a", 0, 0, 0]], "relaxed_in": "SCAN", "starting_structure": "a calculated one from the Materials Project"}, "notes_on_the_results": {"notes": ["Elastic constants in GPa (atoms relaxed under strains of about 2%, x along a and y in the plane of a and b): C₁₁ = 361, C₁₂ = 136, C₁₃ = 137, C₃₃ = 342, C₄₄ = 160.", "A polycrystal, by Hill's mean: bulk modulus 210 GPa, shear modulus 128 GPa, Young's modulus 319 GPa, Poisson's ratio 0.25."]}, "run_times": {"this_calculation": ["The learned potential PET-OMat, finite-difference Hessian to precondition DFT's relaxation, 4 runs (8 atoms): 11 to 12 s each on 4 vCPUs (Intel Xeon), summing to 47 s.", "VASP, SCAN relaxation in a fixed cell for the elastic constants, 2 runs (8 atoms, 2,420 k-points): 8.9 min (3 steps) and 12 min (5 steps) on 16 vCPUs (AMD EPYC).", "VASP, SCAN relaxation in a fixed cell for the elastic constants, 2 runs (8 atoms, 2,420 k-points): 25 min (4 steps) and 30 min (3 steps) on 32 vCPUs.", "Together these used 35 vCPU-hours."]}}